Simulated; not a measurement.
{"formula": "Ba9Sb3N2", "space_group": "P-3m1", "property": "Mössbauer parameters", "of": {"nucleus": "121Sb"}, "method": {"name": "r²SCAN+rVV10", "program": "dft", "known_error": "In our tests its isomer shifts missed 16 measured ones by 0.5 mm/s on average, and its quadrupole couplings missed 83 measured ones of various elements, three of them Sb's, by 10% in the median."}, "notes": ["The parameters are for atoms at rest. Velocities are for the γ ray of 37.13 keV. The coupling is eQVzz, for the ground level's tabulated quadrupole moment Q of −543 mb (Stone, IAEA, INDC(NDS)-0833, 2021). A site's number counts its element's sites in the structure's order.", "The hyperfine field rests on the calculated magnetic order, leaves out its orbital and dipolar parts, and isn't given as a value. At Sb in Pd₂MnSb it was 15% too large (Phys. Rev. C 13, OSTI 7362589).", "The isomer shift is against InSb, from the density at the nucleus by a straight line that is fitted to the measured shifts of 16 sites. In our tests that line put InSb itself at +0.47 mm/s, and not at zero. How well it ranks similar crystals hasn't been tested.", "Spin–orbit coupling is left out, which can move the gradients at and beside Sb. In our tests it moved some heavy elements' by next to nothing, and Bi's in Bi₂Se₃ by over half.", "The gradients are those of the magnetic state, whose order, uneven filling of the orbitals or slight distortion can give a site a gradient or an asymmetry that the structure's symmetry forbids.", "The remaining notes are on the crystal's structure and ground state.", "r²SCAN+rVV10 can give a metal moments that are too large, or that the real one lacks, and can choose the wrong order."], "caution": "Some of these results are doubtful; see the notes after them.", "values": {"sites": {"Sb1": {"isomer_shift_mm_per_s": 1.25, "quadrupole_coupling_mm_per_s": -0.25, "Vzz_1e21_V_per_m2": 0.57, "asymmetry": 0, "Vzz_axis": "along c", "contact_hyperfine_field_T": null}, "Sb2": {"isomer_shift_mm_per_s": 1.19, "quadrupole_coupling_mm_per_s": -0.15, "Vzz_1e21_V_per_m2": 0.35, "asymmetry": 0, "Vzz_axis": "along c", "contact_hyperfine_field_T": null}}, "mean_isomer_shift_mm_per_s": 1.21}, "structure": {"cell": {"a": 7.699, "c": 9.483}, "sites": [["Ba", "3e", 0.5, 0, 0], ["Ba", "6i", 0.1711, 0.8289, 0.3254], ["Sb", "1a", 0, 0, 0], ["Sb", "2d", "1/3", "2/3", 0.6672], ["N", "2d", "1/3", "2/3", 0.1819]], "relaxed_in": "r²SCAN+rVV10", "starting_structure": "a calculated one from the Alexandria database"}, "ground_state": {"method": "r²SCAN+rVV10", "program": "dft", "energy_above_hull_meV_per_atom": 61, "magnetic_order": "ferromagnetic"}, "notes_on_the_results": {"notes": ["At Sb1, a coarser mesh of k-points changes the quadrupole coupling by 0.02 mm/s.", "At Sb1 the calculation gives a contact hyperfine field of +0.6 T, counted as positive along the crystal's net spin moment.", "At Sb2 the calculation gives a contact hyperfine field of +1.3 T, counted as positive along the crystal's net spin moment.", "By Löwdin's projections, Sb1's valence shell holds 1.54 s and 3.88 p electrons, of which the p orbital along the axis of Vzz holds 1.29 electrons, and the two across it 1.29 each on average; Sb2's valence shell holds 1.55 s and 3.88 p electrons, of which the p orbital along the axis of Vzz holds 1.29 electrons, and the two across it 1.29 each on average. These counts move charge from anions to cations, so they compare only between sites with like neighbours, and to about 0.03 electron. In our tests an imbalance of under 0.2 electron followed the gradient poorly. In a few test crystals an s electron was worth about −19 mm/s of shift, and a p electron +1."]}, "run_times": {"this_property": ["r²SCAN+rVV10 single point with electric field gradients, 2 runs (14 atoms, spin-polarised): 57 s (243 k-points) and 70 s (525 k-points) on 16 vCPUs (Intel Xeon).", "r²SCAN+rVV10 single point (14 atoms, 243 k-points, spin-polarised): 23 s on 16 vCPUs (AMD EPYC).", "Together these used 40 vCPU-minutes."]}}